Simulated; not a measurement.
{"material": "amorphous Ge₂₄Se₆₀S₁₆", "nominal_atomic_percent": {"Ge": 24.0, "S": 16.0, "Se": 60.0}, "how_its_cells_were_made": "A learned potential (a NEP) cooled 6 melts of about 100 atoms (starting temperature 1200 K) at 0.7 K/ps, under 0.3 GPa, and another, PET-MAD, annealed them. VASP, in r²SCAN+rVV10 without spin, then relaxed each glass's atoms and volume at 0 K. The melts were cooled under a load, which was chosen to bring six trial glasses near their measured densities. So fast a quench leaves more disorder than a real glass has, and the composition may really crystallise or unmix.", "cell": "Number 2 of 6. One cell's values scatter about the glass's.", "atoms_in_the_cell": {"Ge": 24, "S": 16, "Se": 60}, "structure": {"method": "A learned potential's quench, last relaxed in r²SCAN+rVV10 by our DFT code.", "cubic_cell_side_angstrom": 14.62, "positions_angstrom": {"Ge": [[1.78, 2.83, 0.28], [13.91, 8.16, 12.26], [5.5, 1.65, 7.31], [4.11, 13.79, 7.91], [7.4, 4.7, 6.67], [10.7, 12.5, 2.26], [8.34, 3.59, 14.33], [2.54, 8.73, 8.28], [7.11, 5.92, 1.17], [2.38, 14.07, 1.87], [7.91, 12.04, 4.23], [7.81, 9.52, 9.33], [13.55, 1.19, 7.38], [0.16, 6.23, 0.51], [4.34, 10.99, 10.16], [2.43, 6.3, 5.84], [10.55, 4.42, 5.35], [6.3, 9.82, 12.7], [13.83, 8.15, 9.22], [1.61, 8.81, 0.21], [4.83, 14.11, 4.48], [13.44, 1.52, 11.03], [11.62, 2.5, 13.2], [4.99, 8.6, 0.5]], "S": [[12.41, 8.96, 10.79], [11.28, 11.07, 13.82], [3.29, 1.2, 7.46], [2.98, 0.51, 3.74], [10.13, 1.23, 1.54], [5.07, 11.61, 12.17], [7.24, 2.37, 11.3], [8.68, 3.2, 5.61], [3.32, 10.01, 0.95], [1.32, 12.18, 2.52], [11.09, 12.63, 12.53], [2.4, 6.5, 8.07], [9.98, 6.55, 4.92], [3.36, 9.0, 10.34], [4.3, 12.6, 6.03], [13.7, 3.12, 12.59]], "Se": [[0.4, 10.06, 13.21], [10.58, 6.65, 2.75], [4.05, 4.65, 5.1], [7.05, 5.38, 13.46], [0.26, 5.54, 5.12], [0.45, 9.86, 8.16], [6.05, 3.69, 8.31], [12.52, 11.7, 0.96], [9.16, 13.93, 5.04], [6.92, 7.66, 8.2], [13.59, 13.37, 7.37], [2.77, 12.63, 9.46], [5.1, 1.97, 11.13], [12.06, 1.17, 0.5], [4.07, 9.34, 6.59], [14.33, 14.1, 11.91], [14.43, 13.19, 3.75], [5.05, 6.82, 2.02], [4.94, 7.88, 12.86], [12.78, 12.57, 11.07], [4.21, 13.63, 0.48], [4.19, 3.96, 12.2], [4.52, 1.26, 14.28], [6.86, 10.07, 0.36], [9.53, 9.62, 6.25], [12.44, 7.22, 7.48], [13.73, 7.53, 5.55], [0.77, 0.69, 0.67], [8.36, 9.49, 11.62], [6.03, 5.92, 5.09], [11.06, 1.47, 11.11], [11.24, 1.74, 7.4], [12.96, 1.8, 3.96], [0.09, 2.02, 5.47], [7.36, 10.19, 5.64], [11.33, 13.2, 4.44], [6.27, 14.45, 8.64], [3.95, 2.89, 1.24], [9.76, 10.51, 8.42], [0.52, 6.84, 10.7], [8.76, 7.61, 1.7], [1.97, 3.37, 12.51], [7.72, 3.8, 2.02], [10.5, 4.44, 13.82], [0.39, 8.01, 2.08], [9.22, 10.75, 2.73], [2.75, 8.43, 4.84], [8.75, 6.12, 8.04], [0.04, 2.3, 9.15], [2.1, 6.69, 13.83], [8.06, 1.51, 13.18], [6.08, 11.0, 8.58], [12.84, 6.75, 13.83], [6.03, 12.77, 2.92], [9.18, 13.91, 1.09], [6.26, 1.29, 5.08], [0.78, 12.99, 5.99], [0.11, 4.09, 1.47], [11.9, 3.86, 3.47], [11.67, 4.09, 7.45]]}}, "density": {"method": "The volume that VASP's r²SCAN+rVV10 gave after the learned potential's quench.", "known_error": "It was about 4% under the measured density in 32 chalcogenide glasses and films.", "g_per_cm3": 3.72}, "thermal_conductivity": {"method": "Calculated by the harmonic theory of Allen and Feldman, in r²SCAN+rVV10 without spin, by our plane-wave PAW DFT code. That relaxed the cell's atoms again at its volume, to 0.003 eV/Å, and found its force constants by perturbation theory, at 300 eV and Γ. They were interpolated to 4×4×4 wavevectors, with the long-ranged forces of the Born charges. A mode's diffusivity sums its couplings to the others by the heat flux, and we gave that sum's delta function a Gaussian's standard deviation of 0.44 meV, which is four spacings of the lower half of the modes. The modes have Bose–Einstein statistics, and the structure is frozen at every temperature. Anharmonicity, the long free paths of sound waves, any electrons' heat and a film's interfaces are left out.", "known_error": "It usually reads low, and it failed its check on changes. For about 35 chalcogenide glasses and films at room temperature, it gave a median of about 0.75 of the measured value, and 0.6 to 1.15 for eight in ten. Most bulk selenides read about 0.7, as did Ge₂Sb₂Te₅, the best-measured film, while one laboratory's films and two Te-rich glasses mostly read high. It followed the changes among bulk Ge–Ga–Se glasses, but among like tellurides it did worse than assuming none. Other temperatures are unchecked, and many such glasses soften or crystallise below 600 K.", "at_300_k_w_per_m_k": 0.114, "along_x_y_and_z_at_300_k_w_per_m_k": [0.113, 0.1, 0.129], "by_temperature_w_per_m_k": {"100 K": 0.102, "150 K": 0.109, "200 K": 0.112, "250 K": 0.113, "300 K": 0.114, "400 K": 0.115, "500 K": 0.116, "600 K": 0.116}}, "dielectric_response": {"method": "Perturbation theory in r²SCAN+rVV10 by our DFT code, on one shifted k-point, with the ions' part from the harmonic modes at Γ. One soft mode can dominate that part in a cell.", "known_error": "These weren't checked against measurements, and defect levels in a quenched cell's gap can inflate them. In 99 chalcogenide cells the electronic constant was a median 6% above that of a method in VASP, and the static one 9%.", "electronic_dielectric_constant": 5.59, "static_dielectric_constant": 7.05, "mean_born_charges_e": {"Ge": 2.34, "S": -1.03, "Se": -0.66}}, "run_times": ["r²SCAN+rVV10 relaxation, perturbation theory with a field and Allen–Feldman sums in our DFT code (100 atoms): 938 s on 16 vCPUs (AMD EPYC)."]}